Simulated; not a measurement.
{"formula": "RhPdCuSn", "space_group": "F-43m", "property": "optical response and colour of a metal", "method": {"name": "r²SCAN", "program": "dft", "known_error": "In our tests on 21 metals, its reflectance near 633 nm missed the measured one by 4 percentage points in the median, but by 19 to 28 in copper, TiN and AuAl₂, and in an earlier test by 38 in VN."}, "notes": ["The spectrum is that of independent particles, without local fields or spin–orbit coupling. The free electrons' damping isn't calculated, but taken as 0.1 eV. The transitions between bands are smeared by 0.1 eV, and their lifetimes, which would smooth peaks and dips, are left out.", "A reflectance is a flat surface's at normal incidence, and the colour is that of its mirror reflection in daylight. They and ε are means over polarisations. The film is free-standing and has that mean ε, and the sunlight is AM1.5G. The sphere is far smaller than the wavelength, and a value for a range is a mean over photon energy.", "r²SCAN puts the filled d bands of Cu too high, so any transitions from them begin too low, in a true metal by some tenths of an eV.", "The lowest plasmon is taken as the first energy at which ε₁ rises through zero with an ε₂ under 2, or under 5 if that zero is sharp. The strongest peak of energy loss can lie far higher. Over 8 eV ε₁ often grazes zero, so the plasmon can be many eV wide, and another zero could have counted. Its energy hasn't been tested against measurement."], "structure": {"cell": {"a": 6.208}, "sites": [["Rh", "4a", 0, 0, 0], ["Pd", "4b", 0.5, 0.5, 0.5], ["Cu", "4c", 0.25, 0.25, 0.25], ["Sn", "4d", 0.75, 0.75, 0.75]], "relaxed_in": "r²SCAN", "starting_structure": "a calculated one from the Alexandria database"}, "values": {"unscreened_plasma_energy_of_free_electrons_eV": 5.95, "lowest_plasmon_eV": 13.31, "interband_onset_eV": null, "reflectance_percent": {"450 nm": 42, "550 nm": 50, "633 nm": 56, "650 nm": 57}, "permittivity_at_633_nm": {"ε1": -5.1, "ε2": 14}, "interband_ε2": {"0.5 eV": 39, "0.75 eV": 20, "1 eV": 13, "1.25 eV": 15, "1.5 eV": 14, "2 eV": 13, "3 eV": 8.3, "5 eV": 7.8}, "plasmonic_quality_−ε1/ε2_at_633_nm": 0.37, "colour_CIELAB": {"L*": 76, "a*": 2, "b*": 9, "C*": 9}, "sunlight_absorbed_by_an_opaque_piece_percent": 40, "daylight_through_a_10_nm_film_percent": 36, "absorption_of_a_small_sphere_in_water_um2_per_um3": {"400 to 700 nm": 24, "700 to 1350 nm": 7.4}, "mean_interband_ε2_from_800_to_2500_nm": 18}, "ground_state": {"method": "r²SCAN", "program": "dft", "energy_above_hull_meV_per_atom": 22, "magnetic_order": "none"}, "notes_on_the_results": {"notes": ["The mean ε₁ first rises through zero at 3.03 eV, but with an ε₂ of 8.3 that is too damped to count as a plasmon. The lowest zero that is sharp, or has little loss, is the plasmon at 13.31 eV.", "Up to 8 eV, the mean ε₂ of the transitions between bands has local peaks of 7.9 at 5.0 eV and 8.4 at 6.1 eV. It is already over 1 at 0.3 eV, the lowest energy that is looked at, so no onset is given. A clear window, in which it stays under 1 just above the plasmon, is looked for only where the plasmon lies under 5 eV.", "The absorption of a small sphere of it in water has no strong, clear peak between 0.5 and 5 eV, but rises to 48 μm² per μm³ by 5 eV. The sphere's plasmon needs ε₁ near −3.5 and a small ε₂."]}, "run_times": {"this_property": ["r²SCAN single point with independent-particle optics (4 atoms, 1,024 k-points, 65 bands, k·p interpolation between the k-points): 29 s on 4 vCPUs (AMD EPYC)."]}}